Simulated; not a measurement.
{"formula": "KInZrF6", "space_group": "P-31c", "property": "Bader charges", "method": {"name": "r²SCAN, with Bader's analysis of the density", "program": "our DFT code", "known_error": "In our tests on over 100 crystals, our DFT code's and VASP's mean charges of an element differed by 0.01 e in the median, and by about 0.3 e at most, in perchlorates, where our DFT code's match a calculation with all the electrons."}, "notes": ["A Bader charge is not an oxidation state: in a salt it's usually smaller, and in an alloy it also counts how the atoms share the space.", "Our own script averages the atoms' charges, and gives any maximum of the density on a bond between two like atoms of a non-metal or metalloid to those atoms.", "The remaining notes are on the crystal's structure and ground state.", "The gap of a halide in r²SCAN is typically 25 to 35% too narrow, by our tests."], "structure": {"cell": {"a": 6.529, "c": 9.232}, "sites": [["K", "2c", "1/3", "2/3", 0.25], ["In", "2b", 0, 0, 0], ["Zr", "2d", "2/3", "1/3", 0.25], ["F", "12i", 0.0737, 0.4099, 0.6297]], "relaxed_in": "r²SCAN", "starting_structure": "a calculated one from the Alexandria database"}, "values": {"mean_charges_e": {"K": 0.91, "In": 0.97, "Zr": 2.86, "F": -0.79}, "mean_basin_volumes_Å3": {"K": 21.3, "In": 31.8, "Zr": 9.9, "F": 17.9}}, "ground_state": {"method": "r²SCAN", "program": "our DFT code", "energy_above_hull_meV_per_atom": 87, "magnetic_order": "none"}, "run_times": {"this_property": ["Our DFT code, r²SCAN single point with Bader charges (18 atoms, 144 k-points): 28 s on 4 vCPUs (Intel Xeon)."]}}